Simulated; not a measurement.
{"formula": "TaC", "space_group": "Fm-3m", "property": "core-level shift in X-ray photoemission", "of": {"line": "Ta 4f", "reference": "tantalum, in space group 229"}, "method": {"name": "r²SCAN without spin–orbit coupling, with a core electron lifted to the Fermi level on one atom in a supercell of 32 atoms, and the valence electrons relaxed (ΔSCF). Our own script subtracts the reference crystal's result", "program": "VASP 6.6.1", "known_error": "In our tests on 43 lines of metals it missed the measured shifts by 0.3 eV on average, and Pd's and Pt's in intermetallics were about 0.6 too high."}, "notes": ["A positive shift is a higher binding energy than the reference's. The initial-state part is from the level's depth in the ground state, and the screening part is positive where the hole is screened less well than in the reference. Satellites, vibrations and surfaces are left out.", "The level's depth is from the crystal's own cell, and the screening part from two runs of the supercell with the same settings, with the hole and without. There the hole's atom is a species of its own, and the others may have softer PAW files.", "The reference was calculated at its measured structure."], "structure": {"cell": {"a": 4.462}, "sites": [["Ta", "4a", 0, 0, 0], ["C", "4b", 0.5, 0.5, 0.5]], "relaxed_in": "r²SCAN", "starting_structure": "a measured one from the Crystallography Open Database"}, "values": {"binding_energy_from_the_fermi_level_eV": 23.53, "binding_energy_shift_eV": 1.93, "initial_state_part_eV": 1.86, "screening_part_eV": 0.07, "counted_from": "the Fermi level", "reference_counted_from": "the Fermi level"}, "ground_state": {"method": "r²SCAN", "program": "our DFT code", "energy_above_hull_meV_per_atom": 0, "magnetic_order": "none"}, "run_times": {"this_property": ["VASP, r²SCAN ground state with its core levels, 2 runs: 19 s (2 atoms, 21×21×21 k-mesh) and 19 s (1 atom, 23×23×23 k-mesh) on 16 vCPUs.", "VASP, r²SCAN ΔSCF core-level binding energy from a ground state and a core-hole run, 2 runs (4×4×4 k-mesh): 2.4 min (32 atoms) and 5.0 min (27 atoms) on 16 vCPUs (Intel Xeon).", "Together these used 2.1 vCPU-hours.", "Its runs, timed or not, include those on its reference."]}}